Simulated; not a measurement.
{"formula": "MoGe2", "space_group": "Pnma", "property": "optical response and colour of a metal", "method": {"name": "r²SCAN", "program": "dft", "known_error": "In our tests on 21 metals, its reflectance near 633 nm missed the measured one by 4 percentage points in the median, but by 19 to 28 in copper, TiN and AuAl₂, and in an earlier test by 38 in VN."}, "notes": ["The spectrum is that of independent particles, without local fields or spin–orbit coupling. The free electrons' damping isn't calculated, but taken as 0.1 eV. The transitions between bands are smeared by 0.1 eV, and their lifetimes, which would smooth peaks and dips, are left out.", "A reflectance is a flat surface's at normal incidence, and the colour is that of its mirror reflection in daylight. They and ε are means over polarisations. The film is free-standing and has that mean ε, and the sunlight is AM1.5G. The sphere is far smaller than the wavelength, and a value for a range is a mean over photon energy."], "caution": "Some of these results are doubtful; see the notes after them.", "structure": {"cell": {"a": 6.349, "b": 3.462, "c": 8.575}, "sites": [["Mo", "4c", 0.2498, 0.25, 0.1711], ["Ge", "4c", 0.0633, 0.25, 0.8685], ["Ge", "4c", 0.1353, 0.25, 0.4597]], "relaxed_in": "r²SCAN", "starting_structure": "a measured one from the Crystallography Open Database"}, "values": {"unscreened_plasma_energy_of_free_electrons_eV": null, "polarisation_of_plasmon_and_onset": "none, as they are those of the mean ε", "lowest_plasmon_eV": null, "interband_onset_eV": null, "reflectance_percent": {"450 nm": 50, "550 nm": 49, "633 nm": 46, "650 nm": 46}, "permittivity_at_633_nm": {"ε1": 24, "ε2": 11}, "interband_ε2": {"0.5 eV": 8.5, "0.75 eV": 8.4, "1 eV": 8.5, "1.25 eV": 8.6, "1.5 eV": 8.4, "2 eV": 11, "3 eV": 22, "5 eV": 23}, "colour_CIELAB": {"L*": 75, "a*": -1, "b*": -2, "C*": 2}, "sunlight_absorbed_by_an_opaque_piece_percent": 54, "daylight_through_a_10_nm_film_percent": 21, "width_of_hyperbolic_range_eV": 0.0, "absorption_of_a_small_sphere_in_water_um2_per_um3": {"400 to 700 nm": 4.7, "700 to 1350 nm": 1.7}, "mean_interband_ε2_from_800_to_2500_nm": 8.4}, "ground_state": {"method": "r²SCAN", "program": "dft", "energy_above_hull_meV_per_atom": 0, "magnetic_order": "none"}, "notes_on_the_results": {"notes": ["In this method it is a semimetal, whose few free carriers depend on how the Fermi level is smeared. Their plasma energy comes out about 1.3 eV (1.3 along a, 1.3 along b and 1.4 along c), which is too rough to count as a value, and the plasmon gets none either.", "Up to 8 eV, the mean ε₂ of the transitions between bands has a local peak of 27 at 4.4 eV. It is already over 1 at 0.3 eV, the lowest energy that is looked at, so no onset is given.", "At 633 nm, depending on the polarisation, it reflects 46% along a, 45% along b and 48% along c, a contrast of 3 points.", "The absorption of a small sphere of it in water has no strong, clear peak between 0.5 and 5 eV, but rises to 24 μm² per μm³ by 5 eV. The sphere's plasmon needs ε₁ near −3.5 and a small ε₂.", "From 4.77 eV to 5.23 eV, ε₁ is negative for one polarisation and positive for another. But to count as hyperbolic it has to be larger in size than ε₂ in both, and no such range is 0.05 eV wide. Within that stretch it comes nearest at 4.88 eV, where ε is 0.27 + 30i along a, 1.2 + 23i along b and −1.1 + 19i along c."]}, "run_times": {"this_property": ["r²SCAN single point with independent-particle optics (12 atoms, 320 k-points, 77 empty bands): 60 min on 4 vCPUs (Intel Xeon)."]}}